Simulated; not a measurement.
{"formula": "Gd2O2Te", "space_group": "I4/mmm", "property": "Mössbauer parameters", "of": {"nucleus": "155Gd"}, "method": {"name": "r²SCAN", "program": "dft", "known_error": "In our tests its isomer shifts missed 17 measured ones by 0.02 mm/s on average, of a range of 0.7."}, "notes": ["The parameters are for atoms at rest. Velocities are for the γ ray of 86.5 keV. The coupling is eQVzz, for the ground level's tabulated quadrupole moment Q of +1270 mb (Stone, IAEA, INDC(NDS)-0833, 2021).", "The isomer shift is against a source in SmPd₃, from the density at the nucleus by a straight line that is fitted to the measured shifts of 17 sites. Thirteen of those sites are in closely related silicides, and none is in an oxide. In our tests on three metals, Vzz was 0.4 to 1.6 times the measured one.", "Spin–orbit coupling is left out, which can move the gradients at and beside Gd and Te. In our tests it moved some heavy elements' by next to nothing, and Bi's in Bi₂Se₃ by over half.", "The gradients are those of the magnetic state, whose order, uneven filling of the orbitals or slight distortion can give a site a gradient or an asymmetry that the structure's symmetry forbids.", "The remaining notes are on the crystal's structure and ground state.", "The gap in r²SCAN is typically 20 to 30% too narrow, by our tests.", "r²SCAN can choose the wrong magnetic order, or give one to a crystal that really has none."], "caution": "The crystal's structure or ground state is in some doubt; see the notes after the results.", "structure": {"cell": {"a": 3.963, "c": 12.617}, "sites": [["Gd", "4e", 0, 0, 0.3388], ["O", "4d", 0, 0.5, 0.25], ["Te", "2a", 0, 0, 0]], "relaxed_in": "r²SCAN", "starting_structure": "a measured one from the Crystallography Open Database"}, "values": {"sites": {"Gd": {"isomer_shift_mm_per_s": 0.52, "quadrupole_coupling_mm_per_s": 6.41, "Vzz_1e21_V_per_m2": 14.6, "asymmetry": 0.0, "Vzz_axis": "along c"}}}, "ground_state": {"method": "r²SCAN", "program": "dft", "energy_above_hull_meV_per_atom": 0, "magnetic_order": "antiferromagnetic"}, "notes_on_the_results": {"notes": ["No hyperfine field is given, since in our tests at Eu and Gd its contact part was 3 to 8 times the whole measured field.", "The remaining notes are on the crystal's structure and ground state.", "In rougher runs, whose k-points may differ, another magnetic order has nearly the lowest one's energy, and a gap in r²SCAN that is about 0.3 eV narrower."]}, "run_times": {"this_property": ["r²SCAN single point with electric field gradients (10 atoms, 200 k-points, spin-polarised): 53 s on 4 vCPUs (AMD EPYC)."]}}